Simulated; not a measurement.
{"formula": "InAl3P4", "space_group": "P-43m", "property": "point defect", "of": {"defect": "interstitial H"}, "method": {"name": "r²SCAN supercell at one k-point, searched from several starting structures in PBEsol, corrected for its size, and set against HSE06's band edges, with the energies of the states that are stable or nearly so from a larger supercell of 96 atoms", "program": "VASP 6.6.1, with our DFT code for the band edges and the permittivity, and pydefect 0.10.1 for the correction", "known_error": "Hydrogen's levels were 0.07 eV from measured ones on average in eight semiconductors; formation energies were 0.5 eV off for Schottky and Frenkel pairs, nearly all in halides, and a like calculation of neutral oxygen vacancies was 0.8 eV off; those tests had no larger supercell."}, "notes": ["H₂ is taken as no richer than at 1000 K and 1 bar, and all else is at 0 K.", "Only its likeliest places were calculated, so a lower one may have been missed. Only the nearest neighbours are listed, so longer bonds may be left out. HSE06 often makes so wide a gap too narrow, by a few tenths of an eV or, in the widest, by over 2 eV, so levels may lie further from one edge or both than is given, and one just inside the true gap may be missed. The edges' error also passes into the formation energies of charged states, and of those with a shallow or localised carrier.", "The remaining notes are on the crystal's structure and ground state.", "The gap in r²SCAN is typically 20 to 30% too narrow, by our tests."], "values": {"host_band_gap_eV": 2.41, "stable_charges": [1, -1], "transition_levels": [{"charges": "+1/-1", "above_valence_band_eV": 1.38, "below_conduction_band_eV": 1.02}], "formation_energy_with_fermi_level_at_valence_band_top_eV": {"+1": 0.77, "0": 2.7, "-1": 3.54}, "formation_energy_with_fermi_level_in_mid_gap_eV": 1.97, "growth_for_these_energies": {"favours_the_defect": "most", "chemical_potentials_from_elements_at_0_K_eV": {"H": -0.71}, "in_equilibrium_with": ["H₂ gas at 1000 K and 1 bar"]}}, "structure": {"cell": {"a": 5.58}, "sites": [["In", "1a", 0, 0, 0], ["Al", "3c", 0, 0.5, 0.5], ["P", "4e", 0.261, 0.261, 0.261]], "relaxed_in": "r²SCAN", "starting_structure": "an ordered model of a disordered alloy, made by putting other elements into a structure from the Materials Project or the Crystallography Open Database and relaxing it with the learned potential PET-OMat"}, "ground_state": {"method": "r²SCAN", "program": "our DFT code", "energy_above_hull_meV_per_atom": 12, "magnetic_order": "none"}, "notes_on_the_results": {"notes": ["Charges from +1 to −1 were calculated, in a supercell of 48 atoms whose images lie 9.7 Å apart. There, at one mean-value k-point, away from Γ, VASP relaxed 13 defect structures with PBEsol, and then, with r²SCAN, the best at each charge that the defect held. A relaxation stops, often at its first step in the second functional, once it is predicted to gain under 4 meV more in the first or 8 meV in the second, and that gain is counted. One that runs out of steps may have up to 50 meV left. The size correction (after Kumagai and Oba) uses a static permittivity of 10.2.", "Aligned by the mean electrostatic potential, HSE06's valence-band top lies 0.30 eV below r²SCAN's, and its conduction-band bottom 0.05 eV above r²SCAN's, whose gap is 2.06 eV with the supercell's settings. Unless it is said below, a deep level stays put while those edges move, so its depth changes by that edge's shift.", "With r²SCAN, VASP also relaxed the states that are stable or nearly so in a larger supercell, of 96 atoms whose images lie 13.7 Å apart, and corrected them likewise. That changed their energies by 0.00 eV at +1, −0.03 eV at 0 and −0.05 eV at −1. The results include those changes, while the structures and any other state's energy are the first cell's. Counting from the valence-band top, the first cell alone gave (+1/−1) at 1.41 eV.", "The level (+1/−1) takes more than one electron at once (negative U), and there the charge 0 lies 0.55 eV higher.", "At a charge of +1, it has 1 P at 1.41 Å. At a charge of −1, it has 2 Al at 1.92 to 1.98 Å."]}, "run_times": {"this_property": ["Our DFT code, r²SCAN single point (8 atoms, 54 k-points): 6 s on 4 vCPUs (AMD EPYC).", "Our DFT code, HSE06 single point (8 atoms, 54 k-points): 10 s on 16 vCPUs (AMD EPYC).", "Our DFT code, r²SCAN single point with band energies (8 atoms, 108 k-points, bands at 4 k-points): 5 s on 4 vCPUs (AMD EPYC).", "Our DFT code, r²SCAN DFPT Γ-point phonons, permittivity and Born charges with their ground state (8 atoms, 5×5×5 k-mesh, 5×5×5 k-mesh for the density and further k-points of its own for the field's response): 13 s on 16 vCPUs (AMD EPYC).", "pydefect, finite-size charge corrections, 19 runs: 2 to 3 s each on 4 vCPUs, summing to 44 s.", "Its runs, timed or not, include those on the perfect crystal, and any on an element, but not those behind its hull of competing phases."]}}